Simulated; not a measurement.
{"formula": "Ba3Sc2O5F2", "space_group": "I4/mmm", "property": "dielectric response", "method": {"name": "r²SCAN perturbation theory, at 0 K", "program": "dft", "known_error": "In our tests against measurements, in r²SCAN, electronic permittivities under 5, in transition metals' compounds, were typically 10% off (4 crystals), and static ones under 20 were 4% off (85, mostly measured at room temperature)."}, "notes": ["The indices and the reflectance, at normal incidence, hold well below the gap and above the vibrations, and the polarisability is by Clausius and Mossotti's relation. A single permittivity is a mean over directions, and the single index and the reflectance follow from the mean electronic permittivity. The principal indices are listed lowest first, and the birefringence is their spread.", "Tensors have x along a and y in the plane of a and b, and a Born tensor is that of the atom at its site's listed position, with a row for each direction of the field. An element's sites are numbered in the structure's order.", "The listed frequencies are harmonic, at Γ and transverse, with each degenerate set given once. Stability away from Γ wasn't calculated.", "The remaining notes are on the crystal's structure and ground state.", "The gap in r²SCAN is typically 20 to 30% too narrow, by our tests."], "structure": {"cell": {"a": 4.154, "c": 22.146}, "sites": [["Ba", "2a", 0, 0, 0], ["Ba", "4e", 0, 0, 0.1755], ["Sc", "4e", 0, 0, 0.4097], ["O", "2b", 0, 0, 0.5], ["O", "8g", 0, 0.5, 0.1014], ["F", "4e", 0, 0, 0.2998]], "relaxed_in": "r²SCAN", "starting_structure": "a calculated one, made by putting other elements into a structure from the Materials Project or the Crystallography Open Database and relaxing it with the learned potential PET-OMat"}, "values": {"static_permittivity": 18.7, "electronic_permittivity": 3.63, "ionic_permittivity": 15.1, "refractive_index": 1.91, "principal_refractive_indices": [1.845, 1.936, 1.936], "birefringence": 0.091, "reflectance_below_the_gap": 0.097, "electronic_polarisability_Å3_per_formula_unit": 21.3, "static_permittivity_tensor": [[20.6, 0, 0], [0, 20.6, 0], [0, 0, 14.9]], "electronic_permittivity_tensor": [[3.75, 0, 0], [0, 3.75, 0], [0, 0, 3.41]], "born_charges_e": [{"site": "Ba1", "mean": 2.56, "tensor": [[2.72, 0, 0], [0, 2.72, 0], [0, 0, 2.24]]}, {"site": "Ba2", "mean": 2.69, "tensor": [[2.57, 0, 0], [0, 2.57, 0], [0, 0, 2.93]]}, {"site": "Sc", "mean": 3.74, "tensor": [[4.17, 0, 0], [0, 4.17, 0], [0, 0, 2.89]]}, {"site": "O1", "mean": -2.29, "tensor": [[-1.9, 0, 0], [0, -1.9, 0], [0, 0, -3.06]]}, {"site": "O2", "mean": -2.54, "tensor": [[-3.54, 0, 0], [0, -2.37, 0], [0, 0, -1.72]]}, {"site": "F", "mean": -1.47, "tensor": [[-1.23, 0, 0], [0, -1.23, 0], [0, 0, -1.96]]}], "infrared_active_frequencies_cm-1": [76, 110, 131, 175, 176, 215, 249, 305, 397, 475, 701], "permittivity_that_each_adds": [1.53, 1.48, 4.68, 0.31, 0.46, 1.72, 0.01, 3.9, 0.2, 0.66, 0.11], "other_optical_frequencies_cm-1": [63, 127, 139, 202, 235, 241, 248, 277, 303, 473, 492], "highest_polar_longitudinal_frequency_cm-1": 747}, "ground_state": {"method": "r²SCAN", "program": "dft", "energy_above_hull_meV_per_atom": 0, "magnetic_order": "none"}, "notes_on_the_results": {"notes": ["Of the 15.1 that the ions add to the mean permittivity, 4.68 comes from the vibration at 131 cm⁻¹ (kinetic energy 68% F and 21% Ba), 3.90 from that at 305 cm⁻¹ (53% O and 46% Sc) and 1.72 from that at 215 cm⁻¹ (64% F, 19% Ba and 14% Sc). The lowest vibration that adds 0.1 or more is at 76 cm⁻¹ (98% Ba), and adds 1.53. The polar vibrations' mean frequency, weighted by what each adds and taken over inverse squares, is 140 cm⁻¹.", "The lowest optical vibration's kinetic energy is 80% Ba, and the highest one's 88% O.", "The structure's symmetry forbids piezoelectricity."]}, "run_times": {"this_property": ["r²SCAN DFPT Γ-point phonons, permittivity and Born charges with their ground state (12 atoms, 49 k-points, further k-points of its own for the field's response): 16 s on 16 vCPUs (AMD EPYC)."]}}